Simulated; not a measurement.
{"formula": "C24H28EuLiN8S4", "space_group": "C2", "property": "relaxed structure and formation energy", "method": {"name": "r²SCAN+rVV10", "program": "dft", "known_error": "On molecular and organic crystals with hydrogen in our tests, none with a Hubbard U, it put 14 formation energies 0.1 eV per atom below their measured enthalpies, and made volumes 5% too small, on average. Its competing phases and elements may have used any of our builds. Put on one zero, their energies agreed within 0.13 meV per atom in nine of ten, but about one magnetic run in fifty ended in another state."}, "notes": ["The hull is built from a list of measured and predicted phases of these elements, in the same method. Most of those were relaxed by a learned potential and then loosely by DFT, which in a few left the potential's cell as it was.", "The formation energy leaves out zero-point energy, which matters with so much hydrogen.", "An organic compound can lie far above the hull and still keep, since its bonds change only over high barriers.", "The groups are judged by their atoms' distances, and leave out bonds to metals.", "A label such as C1 counts that element's sites, in the structure's order.", "Our list of phases has no other structure of this formula, so none was compared.", "r²SCAN puts Eu's filled 4f levels too high, which narrows the gap of a compound of divalent Eu or closes it, and its volume can be 5% too small. It also binds trivalent Eu too weakly, by about 0.6 eV for each Eu atom beyond its usual error, in our test against measurement.", "Beside the open 4f shell of trivalent Ce, Eu or Yb, the gap in r²SCAN+rVV10 usually opens at the 4f levels, and was 4 to 8 times too narrow in our tests on five oxides.", "r²SCAN+rVV10 can choose the wrong magnetic order, or give one to a crystal that really has none."], "caution": "Some of these results are doubtful; see the notes after them.", "structure": {"cell": {"a": 14.728, "b": 12.798, "c": 10.484, "beta": 133.79}, "sites": [["Li", "2a", 0, 0, 0], ["Eu", "2b", 0, 0.746, 0.5], ["C", "4c", 0.0278, 0.198, 0.1812], ["C", "4c", 0.0644, 0.3018, 0.2293], ["C", "4c", 0.0859, 0.8381, 0.8574], ["C", "4c", 0.0966, 0.5509, 0.8868], ["C", "4c", 0.1016, 0.167, 0.9059], ["C", "4c", 0.1093, 0.6634, 0.9324], ["C", "4c", 0.15, 0.7988, 0.1228], ["C", "4c", 0.1536, 0.6935, 0.0944], ["C", "4c", 0.1842, 0.3302, 0.3069], ["C", "4c", 0.1906, 0.8325, 0.2916], ["C", "4c", 0.2262, 0.1557, 0.3049], ["C", "4c", 0.2258, 0.441, 0.3451], ["N", "4c", 0.0776, 0.7359, 0.8151], ["N", "4c", 0.1063, 0.1248, 0.2115], ["N", "4c", 0.1106, 0.8716, 0.0013], ["N", "4c", 0.234, 0.7564, 0.651], ["H", "4c", 0.0008, 0.3592, 0.7974], ["H", "4c", 0.0248, 0.5397, 0.7441], ["H", "4c", 0.0736, 0.5062, 0.9501], ["H", "4c", 0.1048, 0.1591, 0.8052], ["H", "4c", 0.1302, 0.092, 0.9729], ["H", "4c", 0.1515, 0.9079, 0.2807], ["H", "4c", 0.1581, 0.4916, 0.327], ["H", "4c", 0.1668, 0.7737, 0.3396], ["H", "4c", 0.1695, 0.227, 0.9989], ["H", "4c", 0.182, 0.9499, 0.5208], ["H", "4c", 0.183, 0.6359, 0.1924], ["H", "4c", 0.1854, 0.5204, 0.9356], ["H", "4c", 0.2072, 0.3423, 0.6088], ["H", "4c", 0.2382, 0.4651, 0.2579], ["S", "4c", 0.0613, 0.9262, 0.7121], ["S", "4c", 0.1601, 0.5665, 0.6263]], "relaxed_in": "r²SCAN+rVV10", "before_relaxation": {"source": "a measured one from the Crystallography Open Database", "space_group": "I-4", "cell": {"a": 10.841, "c": 13.72}, "sites": [["Li", "2a", 0, 0, 0], ["Eu", "2c", 0, 0.5, 0.25], ["C", "8g", 0.0461, 0.1629, 0.7667], ["C", "8g", 0.0822, 0.1622, 0.6752], ["C", "8g", 0.0855, 0.8041, 0.7949], ["C", "8g", 0.1042, 0.7588, 0.1836], ["C", "8g", 0.122, 0.7509, 0.4505], ["C", "8g", 0.125, 0.7978, 0.3474], ["N", "8g", 0.0963, 0.7171, 0.2753], ["N", "8g", 0.1221, 0.1341, 0.8414], ["H", "8g", 0.0272, 0.1868, 0.6249], ["H", "8g", 0.0363, 0.7364, 0.4702], ["H", "8g", 0.0881, 0.7189, 0.8186], ["H", "8g", 0.1139, 0.8599, 0.8464], ["H", "8g", 0.1392, 0.8122, 0.7378], ["H", "8g", 0.1595, 0.8121, 0.4939], ["H", "8g", 0.1684, 0.6734, 0.4546], ["S", "8g", 0.0699, 0.6563, 0.0924]]}}, "values": {"formation_energy_eV_per_atom": -0.157, "energy_above_hull_meV_per_atom": 172, "cohesive_energy_eV_per_atom": 4.78, "band_gap_eV": 0.32, "gap_is_direct": false, "least_direct_gap_eV": 0.34, "density_g_per_cm3": 1.67, "volume_Å3_per_atom": 10.81, "magnetic_order": "ferromagnetic", "kind_of_order_is_decided_in_this_method": false, "net_moment_μB_per_formula_unit": 6.0, "covalent_groups_of_non_metals_per_formula_unit": {"C6H7N2S": 4}, "dimensions_of_bonding": 3, "is_polar": true, "nearest_neighbours_Å": {"C–H": 1.08, "C–N": 1.34, "C–S": 1.72, "Li–N": 2.26, "Eu–N": 2.62}, "neighbours": {"Li": "4 N (2 at 2.26 and 2 at 2.31 Å) [LiN₄, with angles of 89, 90, 119 and 121°]", "Eu": "4 N (2 at 2.62 and 2 at 2.65 Å) and 4 S at 2.88 Å", "C1, C6, C7 and C9": "1 N at 1.34 Å and 2 C at 1.39 to 1.49 Å", "C2 and C8": "1 H at 1.08 Å and 2 C at 1.39 Å (C–C–C 118 to 119°)", "C3 and C11": "2 N at 1.35 to 1.36 Å (124° apart) and 1 S at 1.72 Å", "C4, C5, C10 and C12": "3 H at 1.09 Å and 1 C at 1.49 Å", "N1 and N4": "2 C at 1.34 to 1.36 Å (118 to 119° apart) and 1 Eu at 2.62 to 2.65 Å", "N2 and N3": "2 C at 1.34 to 1.36 Å (116° apart) and 1 Li at 2.26 to 2.31 Å", "H1, H2, H3, H4, H5, H6, H7, H8, H9, H10, H11, H12, H13 and H14": "1 C at 1.08 to 1.09 Å", "S1 and S2": "1 C at 1.72 Å and 1 Eu at 2.88 Å"}, "shortest_distances_of_other_pairs_Å": {"Eu–C": 3.22}, "lowest_mixture_of_other_formulas": [{"formula": "(NH4)2S", "space_group": "Fm-3m", "share_of_atoms": 0.375, "formation_energy_eV_per_atom": -0.377, "structure_is_from": "OQMD"}, {"formula": "C", "share_of_atoms": 0.362}, {"formula": "NH3", "space_group": "P2_13", "share_of_atoms": 0.197, "formation_energy_eV_per_atom": -0.365, "structure_is_from": "the Materials Project"}, {"formula": "LiEu2S3", "space_group": "Pnma", "share_of_atoms": 0.045, "formation_energy_eV_per_atom": -2.128, "structure_is_by_analogy": true}, {"formula": "Li2S", "space_group": "Fm-3m", "share_of_atoms": 0.011, "formation_energy_eV_per_atom": -1.511, "structure_is_from": "the Materials Project"}, {"formula": "C3H6N6", "space_group": "P2_1/c", "share_of_atoms": 0.009, "formation_energy_eV_per_atom": -0.23}], "energy_above_that_mixture_meV_per_atom": 172}, "measured": ["The calculation began from the structure of COD 4063361 (Li et al., Organometallics, 2011, doi:10.1021/om100671s)."], "notes_on_the_results": {"notes": ["DFT reaches this structure both by itself and after a learned potential has taken the relaxation's first steps. No distortion of lower symmetry was looked for, except any that an order of spins or orbitals brings, so the crystal may be unstable against one.", "Its volume ends 12% smaller than in the measured structure from which it began, which is beyond the usual error.", "The crystal's relaxation began in space group I-4 with 66 atoms in the primitive cell, and didn't keep that symmetry.", "The crystal's strongest bonds, judged by their lengths, formed separate groups or atoms before its relaxation, and now form a three-dimensional network. A bond that joins them, Li–N, has shortened from 2.93 to 2.26 Å.", "The formation energy is relative to bcc Li, distorted bcc Eu (antiferromagnetic in r²SCAN+rVV10), graphite, N₂ molecules, H₂ molecules and orthorhombic S₈.", "Its Eu has a moment of about 6 μB, which marks it as trivalent, or nearly so. The real trivalent ion has no moment in its ground state, since its orbital moment, which is left out here, cancels its spin. r²SCAN+rVV10 also puts its one empty majority-spin 4f level at or just above the Fermi level, which closes any real gap or makes it far too narrow.", "The magnetic order is undecided, since the lowest states are too close to rank with confidence. The spins lie 9.8 Å or more apart and hardly couple, so they would be paramagnetic at all but the lowest temperatures.", "The starting structure's symmetry leaves electrons in a partly filled degenerate level, so strains that split it were tried too, and led to this state.", "Spin–orbit coupling, which the search of orders leaves out, splits an f shell's levels by itself, so the real crystal may gain nothing by distorting.", "The band gap is indirect, from the zone-boundary point k = (0, 0, 0.5) to the zone-boundary point k = (1, 0, −0.5). Both edges of the gap belong to the majority spin. The least direct gap within one spin lies at the zone-boundary point k = (0, 0, 0.5). Here k is in the reciprocal axes of the conventional cell."]}, "run_times": {"relaxation_and_ground_state": ["The learned potential PET-OMat, first guess at the structure, which DFT may not use (66 atoms): 16 s on 4 vCPUs (Intel Xeon).", "r²SCAN+rVV10 single point, 6 runs (spin-polarised): from 75 s (66 atoms, 16 k-points) to 3.8 min (66 atoms, 5×5×5 k-mesh) on 16 vCPUs (Intel Xeon), summing to 14 min.", "r²SCAN+rVV10 relaxation, 3 runs (66 atoms, spin-polarised): from 2.5 min (3×3×3 k-mesh, 2 steps) to 21 min (4×4×4 k-mesh, 16 steps) on 16 vCPUs (Intel Xeon), summing to 37 min.", "r²SCAN+rVV10 single point, 10 runs (spin-polarised): from 13 s (66 atoms, 16 k-points, light settings) to 3.0 min (132 atoms, 30 k-points) on 16 vCPUs, summing to 13 min.", "r²SCAN+rVV10 relaxation, 2 runs (spin-polarised): 4.6 min (66 atoms, 3×3×3 k-mesh, 14 steps) and 5.7 min (132 atoms, 16 k-points, 12 steps) on 16 vCPUs (Intel Xeon).", "r²SCAN+rVV10 single point with band energies, 2 runs (66 atoms, 60 k-points, spin-polarised): 3.4 min (bands at 76 k-points) and 4.3 min (bands at 45 k-points) on 16 vCPUs (Intel Xeon).", "Together these used 22 vCPU-hours."]}}